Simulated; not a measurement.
{"material": "Os on c-BN(110)", "family": "contacts to nitride semiconductors", "design": {"semiconductor": "c-BN", "face": "(110)", "contact": "Os"}, "name": "Os on c-BN(110)", "semiconductor": "c-BN", "semiconductor_face": "(110)", "contact": "Os", "contact_structure": "hcp", "contact_space_group": "P6_3/mmc", "spin": "none, so any magnetic order is left out", "terminating_element": null, "segregated_element": null, "method": "Periodic cells of alternating semiconductor and contact, each with two interfaces and its own orientation of the contact, which takes the strain. The learned potential PET-MAD chose each cell's endings and arrangement. Our DFT code then relaxed all but the semiconductor's middle in r²SCAN (PAW, 480 eV). A barrier joins r²SCAN's Fermi level to the bulk's HSE06 band edges through the electrostatic potential in that middle, with spin–orbit coupling in the valence edge. It and the interface energy are means of the cell's two interfaces. The interface energy is against the bulk semiconductor and the strained contact, whose strain energy is the learned potential's, at the chemical potentials given, which are in the middle of any range that is left free, and against the pure element for any added atoms. That with no reservoir has each cell at the potentials that favour it least, of those that the two crystals allow. A relaxation has settled once its forces are under 0.12 eV/Å and the next step promises under 0.03 eV, or once they are under 0.35 eV/Å and two steps have gained under 0.03 eV.", "check_against_measurements": {"summary": "This method failed its comparison with measurements on such contacts. Against published electron barriers of 13 contacts on GaN and AlN, it was 1.16 eV off (root mean square), though studies of n-type and p-type layers differ by more than that among themselves. Within one study, the difference between two contacts was 1.00 eV off, which is worse than the 0.42 eV of predicting none. AlGaN₂, BN, most compounds and interface energies are unchecked. That comparison came before the search was made to favour stoichiometric faces, and a rerun of most of its cases was still worse than predicting none. The calculated gaps of GaN and AlN are 3.15 and 5.61 eV, against a measured 3.43 (Liu et al., MRS Proceedings) and 6.02 (Physical Review B 82, 075208, 2010). So these values are this method's, and aren't known to be a real contact's.", "properties": {}}, "notes": ["with one cell, the barrier is that of the arrangement found, and another search could give a different one", "every interface is clean and at 0 K; the search lets the outer 3 to 4 Å of each crystal mix, which for a reactive metal can take up most or all of the contact, as that may be only 11 Å thick", "the search is short and can miss the lowest arrangement, and the barriers have no image lowering or band bending", "the k-mesh is shifted to leave out the zone's centre, so states at a band's very edge aren't sampled; a negative barrier means that the Fermi level lies in the band, and its size is rough", "VASP supplied the band edges' small steps from the k-mesh to the true extrema, and the spin–orbit shift", "in choosing the cells, any more or less N than a stoichiometric face has was priced at whichever end of the semiconductor's range of chemical potentials favours it least"], "electron_barrier_eV": 3.42, "hole_barrier_eV": 2.36, "hse06_band_gap_eV": 5.78, "interface_energy_J_per_m2": 4.94, "interface_energy_with_no_reservoir_J_per_m2": 4.94, "values_are": "means over the cells", "cells_without_a_result": 0, "barrier_standard_error_eV": 0.27, "barrier_standard_error_is": "from the 0.27 eV by which such a contact's cells usually scatter", "chemical_potentials_against_the_elements_eV": {"B": -1.32, "N": -1.32, "Os": 0.0}, "cells": [{"contact_face": "(10-11)", "contact_strains_percent": [3.6, -0.9], "area_angstrom2": 55.4, "formula": "B96N96Os56", "electron_barrier_eV": 3.42, "hole_barrier_eV": 2.36, "interface_energy_J_per_m2": 4.94, "rough_electron_barriers_at_the_semiconductors_upper_and_lower_faces_from_the_field_in_its_middle_eV": [3.5, 3.34], "k_mesh": [6, 4, 1], "largest_force_eV_per_angstrom": 0.348, "relaxation_settled": true, "thickest_mixed_layer_angstrom": 0.0, "contact_atoms": 56, "contact_atoms_over_3.6_angstrom_from_the_semiconductors": 40, "structure_from_the_learned_potential": {"lattice_angstrom": [[-5.11, 0.0, 0.0], [-2.555, -10.84, 0.0], [-0.156, -5.301, 35.389]], "species": ["Os", "Os", "Os", "Os", "Os", "Os", "Os", "Os", "Os", "Os", "Os", "Os", "Os", "Os", "Os", "Os", "N", "B", "N", "N", "B", "B", "N", "B", "B", "N", "N", "B", "N", "B", "B", "N", "B", "N", "B", "N", "N", "B", "B", "N", "B", "N", "N", "N", "B", "N", "N", "B", "B", "B", "N", "B", "B", "B", "B", "N", "N", "B", "N", "B", "B", "N", "N", "N", "B", "B", "B", "N", "N", "B", "N", "B", "N", "N", "N", "B", "N", "N", "N", "N", "N", "N", "B", "B", "B", "B", "B", "B", "N", "N", "N", "N", "N", "N", "B", "B", "B", "B", "B", "B", "N", "N", "N", "N", "N", "N", "B", "B", "B", "B", "B", "B", "N", "N", "N", "N", "N", "N", "B", "B", "B", "B", "B", "B", "N", "N", "N", "N", "N", "N", "B", "B", "B", "B", "B", "B", "N", "N", "N", "N", "N", "N", "B", "B", "B", "B", "B", "B", "N", "N", "B", "B", "N", "N", "N", "B", "B", "B", "B", "N", "N", "N", "N", "B", "B", "N", "N", "B", "N", "B", "B", "B", "B", "B", "N", "N", "B", "N", "N", "B", "B", "N", "B", "N", "N", "B", "B", "N", "N", "N", "B", "B", "N", "B", "B", "N", "B", "B", "N", "N", "B", "N", "N", "B", "B", "N", "N", "B", "Os", "Os", "Os", "Os", "Os", "Os", "Os", "Os", "Os", "Os", "Os", "Os", "Os", "Os", "Os", "Os", "Os", "Os", "Os", "Os", "Os", "Os", "Os", "Os", "Os", "Os", "Os", "Os", "Os", "Os", "Os", "Os", "Os", "Os", "Os", "Os", "Os", "Os", "Os", "Os"], "cartesian_positions_angstrom": [[-2.563, -8.051, -13.748], [-6.979, -10.757, -13.73], [-3.215, -5.318, -13.727], [-3.817, -2.615, -13.666], [-5.774, -4.573, -13.423], [-5.102, -7.32, -13.41], [-4.413, -10.013, -13.365], [-1.237, -1.912, -13.343], [-6.28, -9.132, -11.764], [-1.783, -6.344, -11.745], [-3.007, -0.956, -11.674], [-2.467, -3.734, -11.631], [-4.395, -5.673, -11.469], [-0.431, -0.247, -11.44], [-3.707, -8.266, -11.307], [-5.029, -2.946, -11.264], [-5.095, -4.497, -9.634], [-1.287, -5.363, -9.615], [-2.599, -1.031, -9.553], [-2.526, -4.474, -9.567], [-6.388, -8.974, -9.558], [-3.92, -1.796, -9.509], [-5.064, -8.195, -9.511], [-3.778, -5.308, -9.487], [-1.266, -1.782, -9.495], [-2.593, -8.189, -9.477], [-5.161, -0.896, -9.456], [-3.836, -8.992, -9.304], [-6.378, -6.32, -8.352], [-5.101, -7.194, -8.335], [-2.585, -0.03, -8.324], [-6.396, -9.959, -8.318], [-2.555, -7.194, -8.315], [-3.827, -6.299, -8.308], [-2.546, -3.597, -8.303], [-3.852, -2.739, -8.27], [-1.27, -2.73, -8.287], [-5.106, -3.61, -8.281], [-2.565, -10.834, -8.247], [-3.854, -10.003, -8.245], [-6.385, -5.43, -7.032], [-5.111, -8.125, -7.031], [-5.113, -4.531, -7.029], [-2.567, -0.925, -7.023], [-6.386, -9.031, -7.024], [-2.554, -4.528, -7.022], [-2.559, -8.134, -7.028], [-3.832, -5.423, -7.004], [-3.837, -1.821, -6.993], [-1.277, -1.814, -6.997], [-5.107, -0.917, -6.984], [-3.843, -9.034, -6.986], [-5.108, -7.225, -5.746], [-5.115, -10.845, -5.742], [-2.557, -7.23, -5.746], [-6.39, -6.328, -5.755], [-6.384, -9.939, -5.754], [-5.113, -3.625, -5.731], [-3.831, -6.324, -5.746], [-2.553, -3.625, -5.735], [-7.658, -10.841, -5.725], [-3.836, -9.941, -5.738], [-1.28, -2.725, -5.743], [-3.834, -2.726, -5.736], [-6.383, -9.028, -4.472], [-1.277, -5.427, -4.465], [-3.83, -5.421, -4.465], [-5.106, -8.125, -4.47], [-2.557, -0.906, -4.472], [-3.831, -9.033, -4.458], [-5.109, -0.909, -4.462], [-1.279, -1.816, -4.465], [-2.55, -4.52, -4.466], [-5.114, -4.523, -4.462], [-2.555, -8.127, -4.47], [-3.83, -1.815, -4.455], [-1.278, -2.71, -3.194], [-3.832, -9.936, -3.194], [-3.832, -2.71, -3.194], [-6.387, -9.936, -3.194], [-6.387, -6.323, -3.194], [-3.832, -6.323, -3.194], [0.0, 0.0, -3.194], [-2.555, -7.227, -3.194], [-2.555, 0.0, -3.194], [-5.11, -7.227, -3.194], [-5.11, -3.613, -3.194], [-2.555, -3.613, -3.194], [-5.11, -0.903, -1.916], [-2.555, -8.13, -1.916], [-2.555, -0.903, -1.916], [-5.11, -8.13, -1.916], [-5.11, -4.517, -1.916], [-2.555, -4.517, -1.916], [-6.387, -9.033, -1.916], [-1.278, -5.42, -1.916], [-3.832, -9.033, -1.916], [-3.832, -5.42, -1.916], [-3.832, -1.807, -1.916], [-1.278, -1.807, -1.916], [-6.387, -9.936, -0.639], [-6.387, -6.323, -0.639], [-3.832, -9.936, -0.639], [-3.832, -6.323, -0.639], [-3.832, -2.71, -0.639], [-1.278, -2.71, -0.639], [-5.11, -7.227, -0.639], [-5.11, -3.613, -0.639], [-2.555, -7.227, -0.639], [-2.555, -3.613, -0.639], [-2.555, 0.0, -0.639], [0.0, 0.0, -0.639], [-5.11, -8.13, 0.639], [-5.11, -4.517, 0.639], [-2.555, -8.13, 0.639], [-2.555, -4.517, 0.639], [-2.555, -0.903, 0.639], [-5.11, -0.903, 0.639], [-3.832, -5.42, 0.639], [-3.832, -1.807, 0.639], [-1.278, -5.42, 0.639], [-1.278, -1.807, 0.639], [-3.832, -9.033, 0.639], [-6.387, -9.033, 0.639], [-3.832, -6.323, 1.916], [-3.832, -2.71, 1.916], [-6.387, -6.323, 1.916], [-1.278, -2.71, 1.916], [-3.832, -9.936, 1.916], [-6.387, -9.936, 1.916], [-2.555, -3.613, 1.916], [-2.555, 0.0, 1.916], [-5.11, -3.613, 1.916], [0.0, 0.0, 1.916], [-2.555, -7.227, 1.916], [-5.11, -7.227, 1.916], [-2.555, -4.517, 3.194], [-2.555, -0.903, 3.194], [-5.11, -4.517, 3.194], [-5.11, -0.903, 3.194], [-2.555, -8.13, 3.194], [-5.11, -8.13, 3.194], [-1.278, -1.807, 3.194], [-3.832, -9.033, 3.194], [-3.832, -1.807, 3.194], [-6.387, -9.033, 3.194], [-1.278, -5.42, 3.194], [-3.832, -5.42, 3.194], [-6.386, -6.329, 4.462], [-3.832, -6.33, 4.461], [-5.11, -3.615, 4.459], [-5.109, -7.232, 4.46], [-1.281, -2.709, 4.462], [-3.833, -2.708, 4.466], [-6.39, -9.935, 4.474], [-2.557, -3.618, 4.46], [-2.552, -7.23, 4.466], [-2.554, -10.839, 4.46], [-5.11, -10.836, 4.462], [-3.831, -9.937, 4.472], [-5.109, -4.521, 5.729], [-2.552, -4.523, 5.735], [-5.106, -8.14, 5.738], [-3.83, -5.423, 5.727], [-1.274, -5.422, 5.727], [-2.557, -0.903, 5.739], [-5.11, -0.904, 5.745], [-1.278, -1.807, 5.732], [-2.56, -8.136, 5.755], [-3.83, -9.038, 5.744], [-6.389, -9.032, 5.754], [-3.831, -1.807, 5.74], [-5.101, -3.613, 6.99], [-5.112, -7.231, 6.993], [-6.383, -6.328, 7.003], [-1.275, -2.717, 6.998], [-2.55, -3.619, 6.999], [-3.832, -6.334, 7.004], [-3.828, -2.72, 7.01], [-2.557, -10.841, 7.017], [-5.113, -10.841, 7.013], [-3.831, -9.932, 7.03], [-2.552, -7.22, 7.023], [-6.397, -9.94, 7.045], [-5.089, -4.515, 8.246], [-6.371, -5.387, 8.261], [-3.834, -5.399, 8.262], [-2.555, -4.532, 8.273], [-5.114, -8.139, 8.287], [-2.555, -0.946, 8.29], [-1.275, -1.828, 8.291], [-3.834, -8.983, 8.314], [-5.116, -0.952, 8.312], [-3.82, -1.831, 8.318], [-6.403, -9.001, 8.342], [-2.558, -8.09, 8.358], [-5.12, -10.8, 9.442], [-2.599, -10.777, 9.45], [-3.863, -9.986, 9.457], [-1.258, -2.803, 9.464], [-5.095, -7.162, 9.475], [-6.323, -6.274, 9.504], [-3.877, -6.271, 9.51], [-5.079, -3.614, 9.523], [-2.539, -3.619, 9.533], [-6.417, -10.021, 9.544], [-3.79, -2.76, 9.576], [-2.543, -7.049, 9.616], [-5.251, -5.401, 11.203], [-4.004, -10.808, 11.373], [-4.697, -8.089, 11.476], [-0.896, -2.617, 11.464], [-3.459, -1.958, 11.641], [-6.555, -10.022, 11.681], [-2.707, -4.593, 11.697], [-2.154, -7.402, 11.773], [-4.594, -3.752, 13.361], [-5.211, -1.021, 13.38], [-3.954, -6.433, 13.38], [-3.246, -9.183, 13.426], [-6.468, -5.699, 13.687], [-2.652, -0.307, 13.718], [-2.045, -3.013, 13.716], [-5.811, -8.446, 13.766], [-3.147, -4.789, 15.462], [-3.787, -2.07, 15.465], [-2.507, -7.472, 15.454], [-6.974, -10.2, 15.485], [-5.679, -4.046, 15.798], [-1.212, -1.332, 15.808], [-5.046, -6.748, 15.803], [-4.4, -9.467, 15.822], [-1.722, -5.824, 17.524], [-2.363, -3.116, 17.513], [-6.203, -8.53, 17.521], [-3.002, -0.407, 17.526], [-4.258, -5.103, 17.876], [-4.9, -2.394, 17.868], [-3.628, -7.802, 17.866], [-2.984, -10.519, 17.876], [-5.407, -6.885, 19.596], [-6.052, -4.171, 19.585], [-4.784, -9.579, 19.576], [-1.586, -1.46, 19.576], [-2.824, -6.156, 19.937], [-3.475, -3.439, 19.912], [-2.211, -8.843, 19.926], [-4.127, -0.721, 19.931]]}, "structure_relaxed_in_r2scan": {"lattice_angstrom": [[-5.11, 0.0, 0.0], [-2.555, -10.84, 0.0], [-0.137, -5.468, 35.38]], "species": ["Os", "Os", "Os", "Os", "Os", "Os", "Os", "Os", "Os", "Os", "Os", "Os", "Os", "Os", "Os", "Os", "N", "B", "N", "N", "B", "B", "N", "B", "B", "N", "N", "B", "N", "B", "B", "N", "B", "N", "B", "N", "N", "B", "B", "N", "B", "N", "N", "N", "B", "N", "N", "B", "B", "B", "N", "B", "B", "B", "B", "N", "N", "B", "N", "B", "B", "N", "N", "N", "B", "B", "B", "N", "N", "B", "N", "B", "N", "N", "N", "B", "N", "N", "N", "N", "N", "N", "B", "B", "B", "B", "B", "B", "N", "N", "N", "N", "N", "N", "B", "B", "B", "B", "B", "B", "N", "N", "N", "N", "N", "N", "B", "B", "B", "B", "B", "B", "N", "N", "N", "N", "N", "N", "B", "B", "B", "B", "B", "B", "N", "N", "N", "N", "N", "N", "B", "B", "B", "B", "B", "B", "N", "N", "N", "N", "N", "N", "B", "B", "B", "B", "B", "B", "N", "N", "B", "B", "N", "N", "N", "B", "B", "B", "B", "N", "N", "N", "N", "B", "B", "N", "N", "B", "N", "B", "B", "B", "B", "B", "N", "N", "B", "N", "N", "B", "B", "N", "B", "N", "N", "B", "B", "N", "N", "N", "B", "B", "N", "B", "B", "N", "B", "B", "N", "N", "B", "N", "N", "B", "B", "N", "N", "B", "Os", "Os", "Os", "Os", "Os", "Os", "Os", "Os", "Os", "Os", "Os", "Os", "Os", "Os", "Os", "Os", "Os", "Os", "Os", "Os", "Os", "Os", "Os", "Os", "Os", "Os", "Os", "Os", "Os", "Os", "Os", "Os", "Os", "Os", "Os", "Os", "Os", "Os", "Os", "Os"], "cartesian_positions_angstrom": [[-2.521, -8.046, -13.766], [-6.933, -10.735, -13.729], [-3.194, -5.339, -13.732], [-3.787, -2.607, -13.674], [-5.756, -4.565, -13.423], [-5.063, -7.331, -13.4], [-4.394, -10.033, -13.349], [-1.23, -1.924, -13.32], [-6.243, -9.136, -11.763], [-1.745, -6.344, -11.767], [-2.967, -0.948, -11.656], [-2.429, -3.754, -11.64], [-4.363, -5.679, -11.475], [-0.392, -0.247, -11.456], [-3.649, -8.278, -11.342], [-4.972, -2.946, -11.322], [-5.078, -4.483, -9.64], [-1.275, -5.35, -9.642], [-2.618, -1.003, -9.544], [-2.515, -4.47, -9.556], [-6.388, -8.99, -9.544], [-3.924, -1.783, -9.506], [-5.068, -8.208, -9.52], [-3.758, -5.309, -9.49], [-1.294, -1.738, -9.478], [-2.577, -8.185, -9.479], [-5.171, -0.89, -9.46], [-3.823, -8.998, -9.336], [-6.37, -6.316, -8.36], [-5.09, -7.191, -8.348], [-2.587, -0.018, -8.315], [-6.395, -9.959, -8.311], [-2.549, -7.191, -8.331], [-3.814, -6.299, -8.319], [-2.542, -3.588, -8.309], [-3.849, -2.729, -8.28], [-1.27, -2.72, -8.304], [-5.1, -3.61, -8.297], [-2.565, -10.832, -8.257], [-3.848, -9.993, -8.249], [-6.382, -5.414, -7.047], [-5.107, -8.116, -7.027], [-5.106, -4.526, -7.033], [-2.56, -0.918, -7.018], [-6.385, -9.022, -7.034], [-2.551, -4.517, -7.028], [-2.552, -8.118, -7.024], [-3.825, -5.412, -7.025], [-3.837, -1.81, -7.001], [-1.274, -1.808, -7.008], [-5.11, -0.907, -6.988], [-3.839, -9.023, -6.994], [-5.11, -7.214, -5.753], [-5.108, -10.831, -5.748], [-2.552, -7.217, -5.753], [-6.386, -6.317, -5.76], [-6.386, -9.93, -5.749], [-5.106, -3.618, -5.749], [-3.83, -6.313, -5.751], [-2.554, -3.615, -5.746], [-7.664, -10.833, -5.734], [-3.831, -9.927, -5.732], [-1.274, -2.715, -5.743], [-3.834, -2.713, -5.735], [-6.384, -9.025, -4.469], [-1.278, -5.42, -4.472], [-3.83, -5.413, -4.468], [-5.104, -8.124, -4.475], [-2.555, -0.899, -4.475], [-3.829, -9.028, -4.46], [-5.107, -0.899, -4.468], [-1.276, -1.804, -4.467], [-2.549, -4.515, -4.473], [-5.115, -4.516, -4.475], [-2.554, -8.122, -4.476], [-3.83, -1.805, -4.46], [-1.278, -2.71, -3.194], [-3.832, -9.936, -3.194], [-3.832, -2.71, -3.194], [-6.387, -9.936, -3.194], [-6.387, -6.323, -3.194], [-3.832, -6.323, -3.194], [0.0, 0.0, -3.194], [-2.555, -7.227, -3.194], [-2.555, 0.0, -3.194], [-5.11, -7.227, -3.194], [-5.11, -3.613, -3.194], [-2.555, -3.613, -3.194], [-5.11, -0.903, -1.916], [-2.555, -8.13, -1.916], [-2.555, -0.903, -1.916], [-5.11, -8.13, -1.916], [-5.11, -4.517, -1.916], [-2.555, -4.517, -1.916], [-6.387, -9.033, -1.916], [-1.278, -5.42, -1.916], [-3.832, -9.033, -1.916], [-3.832, -5.42, -1.916], [-3.832, -1.807, -1.916], [-1.278, -1.807, -1.916], [-6.387, -9.936, -0.639], [-6.387, -6.323, -0.639], [-3.832, -9.936, -0.639], [-3.832, -6.323, -0.639], [-3.832, -2.71, -0.639], [-1.278, -2.71, -0.639], [-5.11, -7.227, -0.639], [-5.11, -3.613, -0.639], [-2.555, -7.227, -0.639], [-2.555, -3.613, -0.639], [-2.555, 0.0, -0.639], [0.0, 0.0, -0.639], [-5.11, -8.13, 0.639], [-5.11, -4.517, 0.639], [-2.555, -8.13, 0.639], [-2.555, -4.517, 0.639], [-2.555, -0.903, 0.639], [-5.11, -0.903, 0.639], [-3.832, -5.42, 0.639], [-3.832, -1.807, 0.639], [-1.278, -5.42, 0.639], [-1.278, -1.807, 0.639], [-3.832, -9.033, 0.639], [-6.387, -9.033, 0.639], [-3.832, -6.323, 1.916], [-3.832, -2.71, 1.916], [-6.387, -6.323, 1.916], [-1.278, -2.71, 1.916], [-3.832, -9.936, 1.916], [-6.387, -9.936, 1.916], [-2.555, -3.613, 1.916], [-2.555, 0.0, 1.916], [-5.11, -3.613, 1.916], [0.0, 0.0, 1.916], [-2.555, -7.227, 1.916], [-5.11, -7.227, 1.916], [-2.555, -4.517, 3.194], [-2.555, -0.903, 3.194], [-5.11, -4.517, 3.194], [-5.11, -0.903, 3.194], [-2.555, -8.13, 3.194], [-5.11, -8.13, 3.194], [-1.278, -1.807, 3.194], [-3.832, -9.033, 3.194], [-3.832, -1.807, 3.194], [-6.387, -9.033, 3.194], [-1.278, -5.42, 3.194], [-3.832, -5.42, 3.194], [-6.387, -6.326, 4.467], [-3.829, -6.327, 4.466], [-5.106, -3.615, 4.468], [-5.108, -7.231, 4.47], [-1.275, -2.71, 4.467], [-3.831, -2.708, 4.471], [-6.389, -9.939, 4.472], [-2.554, -3.614, 4.47], [-2.554, -7.231, 4.473], [-2.555, -10.841, 4.472], [-5.111, -10.842, 4.472], [-3.832, -9.938, 4.474], [-5.105, -4.525, 5.736], [-2.553, -4.523, 5.74], [-5.107, -8.143, 5.744], [-3.827, -5.429, 5.741], [-1.276, -5.426, 5.742], [-2.55, -0.903, 5.749], [-5.11, -0.904, 5.754], [-1.276, -1.811, 5.747], [-2.552, -8.139, 5.756], [-3.828, -9.037, 5.753], [-6.388, -9.038, 5.756], [-3.828, -1.806, 5.753], [-5.103, -3.614, 7.003], [-5.109, -7.235, 7.008], [-6.379, -6.336, 7.008], [-1.273, -2.717, 7.008], [-2.547, -3.619, 7.014], [-3.826, -6.344, 7.008], [-3.828, -2.718, 7.022], [-2.555, -10.843, 7.033], [-5.108, -10.844, 7.023], [-3.829, -9.939, 7.039], [-2.548, -7.231, 7.038], [-6.39, -9.944, 7.045], [-5.083, -4.532, 8.259], [-6.363, -5.409, 8.273], [-3.821, -5.415, 8.278], [-2.541, -4.544, 8.277], [-5.111, -8.15, 8.293], [-2.552, -0.941, 8.3], [-1.271, -1.827, 8.307], [-3.837, -8.997, 8.321], [-5.119, -0.939, 8.334], [-3.819, -1.826, 8.329], [-6.399, -9.01, 8.346], [-2.556, -8.122, 8.357], [-5.133, -10.818, 9.46], [-2.59, -10.772, 9.479], [-3.889, -9.974, 9.543], [-1.244, -2.819, 9.46], [-5.079, -7.185, 9.504], [-6.322, -6.305, 9.494], [-3.848, -6.278, 9.525], [-5.073, -3.607, 9.487], [-2.533, -3.626, 9.528], [-6.415, -10.032, 9.548], [-3.784, -2.771, 9.557], [-2.534, -7.097, 9.636], [-5.286, -5.57, 11.237], [-4.025, -11.016, 11.399], [-4.675, -8.282, 11.43], [-0.91, -2.799, 11.474], [-3.453, -2.131, 11.663], [-6.543, -10.195, 11.679], [-2.721, -4.776, 11.672], [-2.144, -7.593, 11.772], [-4.578, -3.944, 13.334], [-5.18, -1.184, 13.359], [-3.959, -6.626, 13.338], [-3.224, -9.368, 13.419], [-6.477, -5.897, 13.686], [-2.647, -0.499, 13.714], [-2.051, -3.218, 13.715], [-5.788, -8.625, 13.756], [-3.113, -4.968, 15.46], [-3.76, -2.247, 15.455], [-2.479, -7.665, 15.446], [-6.949, -10.372, 15.474], [-5.645, -4.23, 15.785], [-1.182, -1.516, 15.798], [-5.012, -6.933, 15.779], [-4.376, -9.65, 15.813], [-1.692, -6.006, 17.508], [-2.333, -3.301, 17.502], [-6.175, -8.704, 17.517], [-2.968, -0.589, 17.518], [-4.229, -5.286, 17.863], [-4.87, -2.572, 17.858], [-3.599, -7.979, 17.855], [-2.953, -10.7, 17.86], [-5.38, -7.06, 19.592], [-6.021, -4.351, 19.58], [-4.749, -9.758, 19.566], [-1.561, -1.63, 19.572], [-2.8, -6.333, 19.923], [-3.44, -3.621, 19.898], [-2.173, -9.033, 19.909], [-4.099, -0.897, 19.916]]}}], "run_times": ["structure search with the learned potential PET-MAD, 4 runs (236 to 252 atoms): 958 to 1,577 s each on 16 vCPUs (AMD EPYC, Intel Xeon).", "r²SCAN relaxation in our DFT code (248 atoms): 771 s on 16 vCPUs (AMD EPYC).", "r²SCAN single point in our DFT code (248 atoms): 1,640 s on 16 vCPUs (AMD EPYC)."]}